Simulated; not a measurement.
{"formula": "ZnSiO3", "space_group": "Ibam", "property": "lattice thermal conductivity", "of": {"temperature_K": 300}, "method": {"name": "harmonic phonons by finite displacements in r²SCAN", "program": "Our DFT code for the forces and phonopy 4.13 for the interpolation, with our own scripts for the force constants and sums", "known_error": "In our tests of r²SCAN, 11 of 136 crystals with a measured structure had an imaginary mode, and in 7 crystals whose lowest mode was at 20i to 73i cm⁻¹, VASP's lay within 9 cm⁻¹ of it."}, "notes": ["Wavevectors q are in the reciprocal axes of the conventional cell. After ≡ comes the shortest equivalent one.", "The remaining notes are on the crystal's structure and ground state.", "The gap in r²SCAN is typically 20 to 30% too narrow, by our tests."], "caution": "Some of these results are doubtful; see the notes after them.", "values": {"conductivity_W_per_m_K": null}, "structure": {"cell": {"a": 9.385, "b": 9.628, "c": 5.469}, "sites": [["Zn", "8g", 0, 0.1887, 0.25], ["Si", "8j", 0.2085, 0.4179, 0], ["O", "8f", 0.3345, 0, 0.25], ["O", "8j", 0.1189, 0.2742, 0], ["O", "8j", 0.12, 0.8962, 0]], "relaxed_in": "r²SCAN", "starting_structure": "a calculated one from the Materials Project"}, "ground_state": {"method": "r²SCAN", "program": "our DFT code", "energy_above_hull_meV_per_atom": 39, "magnetic_order": "none"}, "notes_on_the_results": {"notes": ["No conductivity was calculated, since the Boltzmann equation needs every phonon to be real.", "There are imaginary modes at 1 of the 5 wavevectors that were calculated. The lowest calculated mode is 19i cm⁻¹ at the zone-boundary point q = (0, 0, 1) ≡ (0, 1, 0). It has 79% of its kinetic energy on Zn and 12% on O. Zn moves furthest. So the crystal would probably distort at 0 K, unless zero-point motion prevents it. Heat can make such a structure stable, which harmonic phonons can't show.", "The remaining notes are on the crystal's structure and ground state.", "Another structure of this formula, a measured one (COD 2106565) in space group C2/c, lies 11 meV per atom below the crystal."]}, "run_times": {"this_property": ["Our DFT code, r²SCAN single point, 79 runs: from 6 s (20 atoms, 64 k-points) to 19 s (40 atoms, 32 k-points) on 16 vCPUs (AMD EPYC), summing to 17 min.", "Our DFT code, r²SCAN DFPT permittivity and Born charges with their ground state (20 atoms, 45 k-points, further k-points of its own for the field's response): 13 s on 16 vCPUs (AMD EPYC).", "phonopy, phonon spectrum and thermal properties from given force constants (20 atoms): 8 s on 4 vCPUs (AMD EPYC).", "phonopy, phonon density of states from given force constants (20 atoms): 4 s on 4 vCPUs (AMD EPYC).", "Together these used 4.7 vCPU-hours."]}}